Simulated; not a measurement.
{"formula": "La2Pd3PtSn2", "space_group": "P3m1", "property": "orbital make-up of the electronic states", "method": {"name": "r²SCAN, with Löwdin's projections of the states", "program": "our DFT code", "known_error": "In our tests on 61 crystals, our DFT code and VASP agreed within 0.05 eV on a centre and 1 point on a share nine times in ten, but another choice of orbitals often changes a share by 10 to 60% of itself, and typically moves a centre by 0.1 eV, or by 0.3 for an early metal's d and 0.7 for a metal's p."}, "notes": ["Our DFT code projects the states on free atoms' orbitals, made orthogonal by Löwdin's method, and our own script averages over energy, so counts and shares are approximate.", "A shell's centre is the mean energy of the middle 80% of its filled states, over all its element's atoms, and its marks are the means around their 10% and 90% points. Its count includes its share of the bonds, so a formally empty shell has one too.", "Energies are from the Fermi level, and states are counted down to −12 eV, or −17 for La 5d, Sn 5s and Sn 5p. A shell may have gaps between its marks, so its centre is a mean and needn't be a level. Weight in a distant band can pull a mark far out, and the centre too.", "Densities of states are of both spins, and are converged to about 5%, except beside narrow peaks and in dips. Those at the Fermi level are averaged over about 0.1 eV, so beside a steep edge they take in its tail.", "The rest of the states lies in shells that aren't named, such as most elements' outer s, or in no orbital, as between the atoms. Most metals' empty p shells aren't projected on, so their neighbours' counts and shares take in part of that weight.", "The d shell of La is wide enough to take in part of the neighbours' states, so its weight in the filled states and at the Fermi level can be too high.", "The f shell of La is empty in the free atom, so its count is mixed in from other states, and its weight in the filled states and at the Fermi level depends much on the projection.", "These states are calculated without spin–orbit coupling, which would split Pt 5d and Sn 5p."], "values": {"filled_shells": {"La 5d": {"electrons_per_atom": 2.0, "centre_eV": -2.64, "lower_mark_eV": -6.2, "upper_mark_eV": -0.4}, "La 4f": {"electrons_per_atom": 0.2, "centre_eV": -2.23, "lower_mark_eV": -4.3, "upper_mark_eV": -0.2}, "Pd 4d": {"electrons_per_atom": 9.3, "centre_eV": -3.2, "lower_mark_eV": -4.5, "upper_mark_eV": -2.1}, "Pt 5d": {"electrons_per_atom": 9.0, "centre_eV": -3.38, "lower_mark_eV": -4.7, "upper_mark_eV": -2.1}, "Sn 5s": {"electrons_per_atom": 1.4, "centre_eV": -7.91, "lower_mark_eV": -8.9, "upper_mark_eV": -2.5}, "Sn 5p": {"electrons_per_atom": 2.8, "centre_eV": -2.92, "lower_mark_eV": -5.3, "upper_mark_eV": -0.3}}, "states_at_the_fermi_level_per_eV_per_atom": 0.6, "mean_states_per_eV_per_atom_in_ranges_from_the_fermi_level": {"−1.5 to 0 eV": 0.5, "−0.3 to 0 eV": 0.58, "0 to 0.3 eV": 0.62, "0 to 1.5 eV": 0.49}, "shares_at_the_fermi_level_percent": {"Sn 5p": 35, "La 5d": 25, "Pd 4d": 17, "Pt 5d": 5, "La 4f": 3, "Sn 5s": 1, "the rest": 13}, "states_at_the_fermi_level_per_eV_per_atom_of_its_element": {"La 5d": 0.6, "La 4f": 0.083, "Pd 4d": 0.27, "Pt 5d": 0.24, "Sn 5s": 0.031, "Sn 5p": 0.84}}, "structure": {"cell": {"a": 4.635, "c": 9.545}, "sites": [["La", "1a", 0, 0, 0], ["La", "1b", "1/3", "2/3", 0.4961], ["Pd", "1a", 0, 0, 0.3268], ["Pd", "1a", 0, 0, 0.6749], ["Pd", "1b", "1/3", "2/3", 0.8169], ["Pt", "1b", "1/3", "2/3", 0.1735], ["Sn", "1c", "2/3", "1/3", 0.2464], ["Sn", "1c", "2/3", "1/3", 0.746]], "relaxed_in": "r²SCAN", "starting_structure": "a calculated one from the Open Quantum Materials Database"}, "ground_state": {"method": "r²SCAN", "program": "our DFT code", "energy_above_hull_meV_per_atom": 38, "magnetic_order": "none"}, "notes_on_the_results": {"notes": ["Within 1.5 eV of the Fermi level the density of states, per eV and atom and averaged over about 0.1 eV, is highest (0.83) at +0.65 eV. Within 1.5 eV of the Fermi level it is lowest (0.18) at the upper end of that range."]}, "run_times": {"this_property": ["Our DFT code, r²SCAN single point with density of states (8 atoms, 324 k-points, 1,792-point k-mesh for the density of states): 29 s on 16 vCPUs (AMD EPYC)."]}}